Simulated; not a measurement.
{"material": "amorphous Y₀.₈Hf₀.₂O₁.₁₆N₀.₂₉ on GaN", "family": "amorphous insulators on GaN and silicon carbide", "design": {"channel": "GaN", "host": "Y", "guest": "Hf", "share": 0.2, "nitrogen": 0.2}, "what": "one cell of amorphous Y₀.₈Hf₀.₂O₁.₁₆N₀.₂₉", "formula": "Hf8Y32N12O46", "method": "Quenched from the melt with the learned potential PET-MAD, which also gave the vibrations, and relaxed with its cell in r²SCAN (our DFT code). The gap with vibrations is from one snapshot, so its difference from the gap at rest is noisy. A gap is at Γ. It passes over one filled level for every 20 anions, and up to as many empty ones that are spread over fewer than ten atoms. The optical permittivity is from r²SCAN in VASP.", "check_against_measurements": {"summary": "Barriers for holes were compared with 18 photoemission values from three groups, mostly of simple oxides on GaN. A change of insulator within one group's values was 0.63 eV off, against 1.03 eV for predicting no change, but among the metal oxides alone it was hardly better than predicting no change. Barriers for electrons failed the same check (1.6 eV off, no better than no change), and oxynitrides, the interface's own dipole and the other properties are unchecked.", "properties": {"barrier for holes": {"bar": "missed, with an error in a change of 0.63 eV, where 0.5 was allowed and predicting no change gives 1.03", "least_change_taken_as_resolved": "0.65 eV"}}, "failed": {"barrier for electrons": "an error in a change of 1.63 eV, against a bar of 0.50 and 1.60 for predicting no change"}}, "known_limit": "Against 12 measured cases on GaN and SiC, ten of this method's conduction edges were within about 0.8 eV, as often high as low. MgO's was about 3 eV too low, and that of an oxide of Al and Ti 1.5 eV too high. So a change in the barrier for electrons between insulators was no better than predicting none.", "caveats": ["By our own rule, a cell is partly crystallised if its cations' strongest Bragg peak is over half a perfect crystal's. Glassy ones have 0.15 to 0.4 of it, and some lie between.", "The hybrid's gaps of these glasses can miss those of real films by about 2 eV either way. Silica's is 9.9 eV against a measured 8.9 (Afanas'ev and Stesmans, 2000), and MgO's barriers on GaN are 2.3 eV for holes and 0.1 for electrons, against a measured 1.2 and 2.8 (Supardan and colleagues, 2019)."], "quench_ps": 13.8, "partly_crystallised": true, "density_g_cm3": 5.706, "optical_permittivity_zz": 4.276, "gap_ev": {"r2scan": 2.748, "hse06": 3.55, "dielectric_dependent_pbe0": 4.155, "dielectric_dependent_pbe0_with_vibrations": 4.098}, "cations": {"Hf": {"anions_around": 5.375, "median_bond_angstrom": 2.092}, "Y": {"anions_around": 5.875, "median_bond_angstrom": 2.294}}, "largest_force_left_ev_angstrom": 0.061, "structure_from_learned_potential": {"lattice_angstrom": [[11.468, 0.0, 0.0], [0.0, 11.468, 0.0], [0.0, 0.0, 11.468]], "sites_fractional": [["O", 0.9169, 0.1655, 0.2072], ["Y", 0.9772, 0.2866, 0.0602], ["Hf", 0.4557, 0.4527, 0.0295], ["N", 0.3616, 0.8236, 0.4338], ["Y", 0.9587, 0.5476, 0.225], ["Y", 0.4121, 0.2598, 0.8153], ["O", 0.232, 0.0457, 0.4188], ["O", 0.597, 0.9052, 0.5548], ["Y", 0.3216, 0.1948, 0.5211], ["O", 0.4609, 0.3195, 0.4895], ["O", 0.683, 0.4143, 0.4307], ["O", 0.8927, 0.7148, 0.5273], ["O", 0.8166, 0.3006, 0.9417], ["N", 0.5642, 0.5232, 0.1458], ["Y", 0.3525, 0.4762, 0.5512], ["Y", 0.6328, 0.5851, 0.7744], ["O", 0.9111, 0.4664, 0.3916], ["O", 0.9423, 0.7815, 0.7784], ["O", 0.2796, 0.1444, 0.8932], ["Hf", 0.8654, 0.7053, 0.9347], ["Y", 0.3579, 0.6895, 0.7934], ["Y", 0.5201, 0.7226, 0.4988], ["N", 0.3961, 0.5708, 0.3813], ["O", 0.7105, 0.7487, 0.8502], ["O", 0.5799, 0.8034, 0.1124], ["Y", 0.2733, 0.9645, 0.8054], ["O", 0.631, 0.244, 0.2501], ["O", 0.7434, 0.1709, 0.4754], ["O", 0.1904, 0.5992, 0.8038], ["Y", 0.0714, 0.676, 0.6484], ["N", 0.1548, 0.2286, 0.1511], ["Y", 0.7071, 0.998, 0.4269], ["O", 0.7957, 0.9273, 0.2788], ["Y", 0.6102, 0.8881, 0.9436], ["N", 0.6583, 0.0648, 0.0234], ["O", 0.4077, 0.3383, 0.1733], ["O", 0.0372, 0.6621, 0.994], ["Y", 0.0586, 0.4062, 0.498], ["Hf", 0.2365, 0.6689, 0.374], ["O", 0.1326, 0.9847, 0.1919], ["Y", 0.7305, 0.4509, 0.0407], ["Y", 0.0885, 0.8064, 0.1177], ["Hf", 0.1984, 0.092, 0.0559], ["O", 0.6762, 0.6795, 0.613], ["Y", 0.6407, 0.2879, 0.582], ["Y", 0.8222, 0.0293, 0.1194], ["O", 0.9525, 0.7447, 0.2592], ["Y", 0.7435, 0.7604, 0.1998], ["O", 0.2298, 0.8128, 0.6926], ["O", 0.3618, 0.0552, 0.1268], ["Y", 0.8797, 0.3904, 0.7678], ["Y", 0.1241, 0.2253, 0.7879], ["O", 0.6873, 0.9802, 0.774], ["N", 0.1154, 0.7998, 0.4673], ["O", 0.0534, 0.3803, 0.8831], ["N", 0.542, 0.3136, 0.9547], ["Y", 0.4721, 0.6818, 0.2138], ["Y", 0.6888, 0.176, 0.8627], ["O", 0.0799, 0.0492, 0.7204], ["Y", 0.7933, 0.5468, 0.5237], ["N", 0.2623, 0.7519, 0.2122], ["O", 0.0352, 0.1263, 0.9551], ["Y", 0.0901, 0.1477, 0.3121], ["O", 0.283, 0.3062, 0.6766], ["Hf", 0.5276, 0.9914, 0.6919], ["O", 0.7957, 0.2223, 0.707], ["Y", 0.3073, 0.9331, 0.2671], ["Hf", 0.2465, 0.9016, 0.5334], ["Y", 0.2274, 0.397, 0.2145], ["Hf", 0.1322, 0.5211, 0.9506], ["Y", 0.5207, 0.1774, 0.1139], ["Y", 0.8112, 0.294, 0.3294], ["O", 0.0685, 0.4513, 0.1057], ["O", 0.2824, 0.4913, 0.0328], ["N", 0.8806, 0.8678, 0.0176], ["O", 0.1591, 0.9172, 0.9577], ["Y", 0.9949, 0.9532, 0.8696], ["O", 0.6234, 0.7151, 0.3414], ["N", 0.4503, 0.8839, 0.8173], ["Y", 0.9154, 0.1368, 0.5878], ["N", 0.5374, 0.1703, 0.7127], ["N", 0.8645, 0.9525, 0.5235], ["O", 0.0185, 0.2912, 0.6539], ["O", 0.1325, 0.5393, 0.313], ["Hf", 0.9491, 0.8294, 0.419], ["O", 0.953, 0.5182, 0.6362], ["O", 0.7995, 0.5379, 0.8766], ["O", 0.849, 0.3955, 0.1697], ["O", 0.8158, 0.623, 0.0916], ["Y", 0.5316, 0.405, 0.3136], ["O", 0.449, 0.6061, 0.6513], ["O", 0.9722, 0.2327, 0.4327], ["Y", 0.7805, 0.8296, 0.6656], ["O", 0.4788, 0.5753, 0.8956], ["O", 0.1871, 0.562, 0.5403], ["O", 0.3474, 0.0277, 0.6327], ["O", 0.2088, 0.3037, 0.4054], ["O", 0.7084, 0.4429, 0.6722]]}, "structure_after_r2scan": {"lattice_angstrom": [[11.399, -0.06, -0.047], [-0.06, 11.559, 0.116], [-0.047, 0.116, 11.435]], "sites_fractional": [["O", 0.9136, 0.1668, 0.2111], ["Y", 0.9757, 0.2872, 0.0618], ["Hf", 0.4542, 0.4486, 0.0299], ["N", 0.3617, 0.8251, 0.4376], ["Y", 0.9589, 0.548, 0.2221], ["Y", 0.4132, 0.2581, 0.8167], ["O", 0.2308, 0.0462, 0.4198], ["O", 0.6002, 0.9089, 0.5522], ["Y", 0.3192, 0.1954, 0.524], ["O", 0.4601, 0.3194, 0.4908], ["O", 0.6838, 0.4118, 0.4302], ["O", 0.8913, 0.7182, 0.5262], ["O", 0.8168, 0.3031, 0.941], ["N", 0.5631, 0.5197, 0.1443], ["Y", 0.3533, 0.4754, 0.5515], ["Y", 0.6312, 0.5849, 0.7712], ["O", 0.9093, 0.4686, 0.3899], ["O", 0.9434, 0.7818, 0.7783], ["O", 0.2781, 0.1432, 0.8948], ["Hf", 0.8646, 0.7039, 0.9323], ["Y", 0.3576, 0.6883, 0.7916], ["Y", 0.5205, 0.7221, 0.495], ["N", 0.397, 0.5722, 0.3811], ["O", 0.7096, 0.7469, 0.8455], ["O", 0.5822, 0.7992, 0.1072], ["Y", 0.2762, 0.964, 0.8082], ["O", 0.6271, 0.2398, 0.2565], ["O", 0.7429, 0.1697, 0.4783], ["O", 0.1884, 0.6003, 0.8051], ["Y", 0.071, 0.6772, 0.6474], ["N", 0.1546, 0.2275, 0.152], ["Y", 0.7118, 0.0003, 0.422], ["O", 0.8016, 0.9257, 0.2771], ["Y", 0.6183, 0.888, 0.9422], ["N", 0.6603, 0.0643, 0.0258], ["O", 0.4064, 0.335, 0.1728], ["O", 0.0367, 0.6608, 0.9983], ["Y", 0.0582, 0.4097, 0.4967], ["Hf", 0.2359, 0.6688, 0.3746], ["O", 0.1276, 0.9839, 0.1941], ["Y", 0.7298, 0.4503, 0.0381], ["Y", 0.0889, 0.8063, 0.1178], ["Hf", 0.1945, 0.0917, 0.0581], ["O", 0.6765, 0.6795, 0.6095], ["Y", 0.6419, 0.2868, 0.5827], ["Y", 0.8288, 0.0293, 0.1162], ["O", 0.9529, 0.7429, 0.2587], ["Y", 0.7474, 0.7607, 0.1965], ["O", 0.2275, 0.8153, 0.6955], ["O", 0.3596, 0.0557, 0.1298], ["Y", 0.8801, 0.3919, 0.767], ["Y", 0.1234, 0.2281, 0.79], ["O", 0.6934, 0.981, 0.7714], ["N", 0.116, 0.7971, 0.4667], ["O", 0.0553, 0.3808, 0.8854], ["N", 0.5445, 0.3126, 0.9566], ["Y", 0.4726, 0.6792, 0.2085], ["Y", 0.6903, 0.1773, 0.865], ["O", 0.0763, 0.0553, 0.7221], ["Y", 0.7918, 0.5482, 0.5211], ["N", 0.2621, 0.7539, 0.2115], ["O", 0.0272, 0.1224, 0.961], ["Y", 0.0874, 0.1468, 0.3144], ["O", 0.2828, 0.3053, 0.6786], ["Hf", 0.5314, 0.9914, 0.6911], ["O", 0.7962, 0.225, 0.7074], ["Y", 0.3057, 0.9325, 0.2687], ["Hf", 0.2466, 0.9019, 0.5343], ["Y", 0.2275, 0.3961, 0.2174], ["Hf", 0.1313, 0.5223, 0.9538], ["Y", 0.5217, 0.1753, 0.1154], ["Y", 0.8107, 0.2945, 0.33], ["O", 0.0686, 0.4489, 0.1083], ["O", 0.2827, 0.4968, 0.0366], ["N", 0.8751, 0.8652, 0.0156], ["O", 0.1572, 0.9185, 0.9594], ["Y", 0.9925, 0.9534, 0.8678], ["O", 0.6236, 0.7146, 0.3372], ["N", 0.4541, 0.883, 0.8159], ["Y", 0.9159, 0.1392, 0.5898], ["N", 0.537, 0.1685, 0.7166], ["N", 0.8706, 0.9551, 0.5203], ["O", 0.018, 0.2948, 0.6545], ["O", 0.1335, 0.5381, 0.3141], ["Hf", 0.9503, 0.8312, 0.4164], ["O", 0.952, 0.5194, 0.6328], ["O", 0.8017, 0.5388, 0.8738], ["O", 0.8481, 0.3951, 0.1687], ["O", 0.8133, 0.6221, 0.09], ["Y", 0.5307, 0.4015, 0.314], ["O", 0.4485, 0.6074, 0.6501], ["O", 0.973, 0.2361, 0.4334], ["Y", 0.7805, 0.8295, 0.6626], ["O", 0.4765, 0.5685, 0.8911], ["O", 0.1889, 0.5633, 0.5419], ["O", 0.348, 0.0274, 0.6335], ["O", 0.2091, 0.3058, 0.407], ["O", 0.7058, 0.4433, 0.6713]]}, "run_times": ["r²SCAN and HSE06 on the channel's crystal in our DFT code (4 atoms): 11 s on 16 vCPUs (Intel Xeon).", "melt, quench and vibrations of the glass with PET-MAD, 6 runs (98 atoms): 1,075 to 2,296 s each on 4 vCPUs (AMD EPYC, Intel Xeon).", "r²SCAN relaxation of the glass in our DFT code, 6 runs (98 atoms): 139 to 633 s each on 16 vCPUs (Intel Xeon).", "levels of the glass in our DFT code, once with HSE06 and twice with dielectric-dependent PBE0, 6 runs (98 atoms): 383 to 895 s each on 16 vCPUs (Intel Xeon).", "melt and quench of the insulator on the channel with PET-MAD, 10 runs (282 atoms): 648 to 1,760 s each on 16 vCPUs (AMD EPYC, Intel Xeon).", "r²SCAN relaxation of the stack in our DFT code, 10 runs (372 atoms): 588 to 2,062 s each on 16 vCPUs (Intel Xeon)."]}